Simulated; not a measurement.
{"formula": "Cs3ReCl2F6", "space_group": "C2/m", "property": "relaxed structure and formation energy", "method": {"name": "r²SCAN", "program": "dft", "known_error": "On oxides and halides in our tests, it missed measured formation enthalpies by 0.07 eV per atom and volumes by 1% on average. Its competing phases and elements may have used any of our builds. Put on one zero, their energies agreed within 0.13 meV per atom in nine of ten, but about one magnetic run in fifty ended in another state."}, "notes": ["A learned potential took the relaxation's first steps, and DFT finished it. No distortion of lower symmetry was looked for, except any that an order of spins or orbitals brings, so the crystal may be unstable against one.", "The values with spin–orbit coupling rest on a further run, with no atom moved and the spins started along c. All the others leave it out.", "The hull is built from a list of measured and predicted phases of these elements, in the same method. Most of those were relaxed by a learned potential and then loosely by DFT, which in a few left the potential's cell as it was.", "In our tests the cohesive energies of 22 transition metals missed by 0.4 eV per atom on average, and a compound carries its elements' errors in proportion.", "A label such as Cs1 counts that element's sites, in the structure's order.", "The formation energy is relative to bcc Cs, hcp Re, Cl₂ molecules and F₂ molecules.", "Our list of phases has no other structure of this formula, so none was compared.", "The magnetic orders were compared without spin–orbit coupling, which is strong on Re, and can change which is lowest.", "r²SCAN can choose the wrong magnetic order, or give one to a crystal that really has none."], "caution": "Some of these results are doubtful; see the notes after them.", "values": {"formation_energy_eV_per_atom": -2.495, "energy_above_hull_meV_per_atom": 42, "cohesive_energy_eV_per_atom": 3.95, "band_gap_eV": 0.49, "gap_is_direct": true, "least_direct_gap_eV": 0.49, "density_g_per_cm3": 4.19, "volume_Å3_per_atom": 25.43, "magnetic_order": "ferromagnetic", "kind_of_order_is_decided_in_this_method": false, "net_moment_μB_per_formula_unit": 2.0, "formation_energy_with_spin_orbit_eV_per_atom": -2.494, "band_gap_with_spin_orbit_eV": 0.47, "dimensions_of_bonding": 3, "is_polar": false, "nearest_neighbours_Å": {"Re–F": 1.88, "Cs–F": 3.28, "Cs–Cl": 3.41}, "neighbours": {"Cs1": "4 F at 3.32 Å and 4 Cl (2 at 3.41 and 2 at 3.43 Å) [CsF₄Cl₄ hexagonal bipyramid]", "Cs2": "4 F (2 at 3.28 and 2 at 3.39 Å) and 4 Cl (2 at 3.41 and 2 at 3.48 Å) [CsF₄Cl₄ hexagonal bipyramid]", "Re": "6 F (4 at 1.88 and 2 at 1.93 Å) [ReF₆ octahedron]", "Cl": "6 Cs (3 at 3.41, 1 at 3.43 and 2 at 3.48 Å)", "F1": "1 Re at 1.93 Å and 2 Cs at 3.28 Å", "F2": "1 Re at 1.88 Å and 2 Cs at 3.32 and 3.39 Å"}, "lowest_mixture_of_other_formulas": [{"formula": "Cs2ReF8", "space_group": "Pnma", "share_of_atoms": 0.458, "formation_energy_eV_per_atom": -2.741, "structure_is_by_analogy": true}, {"formula": "Cs2ReF6", "space_group": "P-3m1", "share_of_atoms": 0.25, "formation_energy_eV_per_atom": -2.798, "structure_is_from": "the Materials Project"}, {"formula": "CsCl", "space_group": "Pm-3m", "share_of_atoms": 0.167, "formation_energy_eV_per_atom": -2.248, "structure_is_from": "the Materials Project"}, {"formula": "Cs2ReCl6", "space_group": "Fm-3m", "share_of_atoms": 0.125, "formation_energy_eV_per_atom": -1.654, "structure_is_from": "the Materials Project"}], "energy_above_that_mixture_meV_per_atom": 42}, "structure": {"cell": {"a": 15.005, "b": 8.602, "c": 4.73, "beta": 90.97}, "sites": [["Cs", "2a", 0, 0, 0], ["Cs", "4e", 0.25, 0.25, 1], ["Re", "2d", 0, 0.5, 0.5], ["Cl", "4i", 0.1645, 0, 0.5057], ["F", "4i", 0.3935, 0, 0.264], ["F", "8j", 0.05, 0.3449, 0.2726]], "relaxed_in": "r²SCAN", "before_relaxation": {"source": "a calculated one from the Alexandria database", "space_group": "C2/m", "cell": {"a": 16.932, "b": 8.439, "c": 5.103, "beta": 90.83}, "sites": [["Cs", "2a", 0, 0, 0], ["Cs", "4f", 0.25, 0.25, 0.5], ["Re", "2d", 0, 0.5, 0.5], ["Cl", "4i", 0.1948, 0, 0.9913], ["F", "4i", 0.3977, 0, 0.3323], ["F", "8j", 0.0378, 0.3344, 0.275]]}}, "notes_on_the_results": {"notes": ["The crystal's relaxation moved far from the starting structure.", "The magnetic order is undecided, since the lowest states are too close to rank with confidence.", "The band gap is direct, at the zone-boundary point k = (1, 0, 0). Both edges of the gap belong to the majority spin. The conduction bands are as low at Γ, to within 0.01 eV. Here k is in the reciprocal axes of the conventional cell.", "Without a U, the gap in r²SCAN of a compound with moments on an open d shell can be several times too narrow."]}, "run_times": {"relaxation_and_ground_state": ["The learned potential PET-MAD, first guess at the structure, which DFT may not use (12 atoms): 18 s on 4 vCPUs (Intel Xeon).", "r²SCAN single point, 7 runs (12 atoms): from 19 s (72 k-points, light settings) to 35 s (72 k-points, spin-polarised, light settings) on 4 vCPUs (Intel Xeon), summing to 3.5 min.", "r²SCAN single point, 11 runs (spin-polarised): from 9 s (12 atoms, 80 k-points, light settings) to 66 s (24 atoms, 40 k-points, light settings) on 16 vCPUs (Intel Xeon), summing to 3.7 min.", "r²SCAN relaxation, 7 runs (spin-polarised): from 19 s (12 atoms, 120 k-points, 2 steps) to 1.9 min (24 atoms, 32 k-points, 9 steps) on 16 vCPUs (Intel Xeon), summing to 7.8 min.", "r²SCAN single point with band energies, 3 runs (12 atoms, spin-polarised): from 10 s (45 k-points, bands at 13 k-points) to 46 s (240 k-points, bands at 115 k-points) on 16 vCPUs (Intel Xeon), summing to 76 s.", "r²SCAN+SOC single point with band energies (12 atoms, 45 k-points, bands at 13 k-points): 18 s on 16 vCPUs (Intel Xeon).", "Together these used 3.7 vCPU-hours."]}}